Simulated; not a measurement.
{"formula": "Y4Pd3Si", "space_group": "Pmm2", "property": "Bader charges", "method": {"name": "r²SCAN, with Bader's analysis of the density", "program": "our DFT code", "known_error": "In our tests on over 100 crystals, our DFT code's and VASP's mean charges of an element differed by 0.01 e in the median, and by about 0.3 e at most, in perchlorates, where our DFT code's match a calculation with all the electrons."}, "notes": ["Sites are numbered by element in the order of the structure's list, and are given only where an element's atoms differ by 0.05 e or more.", "A Bader charge is not an oxidation state: in a salt it's usually smaller, and in an alloy it also counts how the atoms share the space.", "Our own script averages the atoms' charges, and gives any maximum of the density on a bond between two like atoms of a non-metal or metalloid to those atoms.", "Electrons between the atoms, as in an electride, count as an atom's unless the density has a maximum there."], "values": {"mean_charges_e": {"Y": 1.66, "Pd": -1.67, "Si": -1.61}, "charges_of_unlike_sites_e": {"Pd1": -1.66, "Pd2": -1.65, "Pd3": -1.71}, "mean_basin_volumes_Å3": {"Y": 16.4, "Pd": 28.8, "Si": 28.1}}, "structure": {"cell": {"a": 3.937, "b": 4.28, "c": 10.692}, "sites": [["Y", "1a", 0, 0, 0], ["Y", "1b", 0, 0.5, 0.2764], ["Y", "1c", 0.5, 0, 0.4973], ["Y", "1d", 0.5, 0.5, 0.7787], ["Pd", "1a", 0, 0, 0.7223], ["Pd", "1b", 0, 0.5, 0.5534], ["Pd", "1c", 0.5, 0, 0.2128], ["Si", "1d", 0.5, 0.5, 0.0599]], "relaxed_in": "r²SCAN", "starting_structure": "a calculated one from the Alexandria database"}, "ground_state": {"method": "r²SCAN", "program": "our DFT code", "energy_above_hull_meV_per_atom": 21, "magnetic_order": "none"}, "run_times": {"this_property": ["Our DFT code, r²SCAN single point with Bader charges (8 atoms, 528 k-points): 36 s on 4 vCPUs (AMD EPYC)."]}}